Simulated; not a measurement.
{"material": "amorphous Hf₀.₆Mg₀.₄O₁.₃₇N₀.₁₅ on 4H-SiC", "family": "amorphous insulators on GaN and silicon carbide", "design": {"channel": "4H-SiC", "host": "Hf", "guest": "Mg", "share": 0.4, "nitrogen": 0.1}, "what": "one periodic stack of amorphous Hf₀.₆Mg₀.₄O₁.₃₇N₀.₁₅ and 4H-SiC(0001), with two interfaces", "formula": "Hf24Mg16C120H24N8O64Si120", "method": "Quenched from the melt with the learned potential PET-MAD, and partly relaxed in r²SCAN with the channel's inner planes held. The barriers use this stack's line-up, HSE06 edges for the channel, and dielectric-dependent PBE0 edges for the vibrating glass. The channel is two mirrored halves, whose backs are capped with hydrogen and face each other across a gap.", "check_against_measurements": {"summary": "Barriers for holes were compared with 18 photoemission values from three groups, mostly of simple oxides on GaN. A change of insulator within one group's values was 0.63 eV off, against 1.03 eV for predicting no change, but among the metal oxides alone it was hardly better than predicting no change. Barriers for electrons failed the same check (1.6 eV off, no better than no change), and oxynitrides, the interface's own dipole and the other properties are unchecked.", "properties": {"barrier for holes": {"bar": "missed, with an error in a change of 0.63 eV, where 0.5 was allowed and predicting no change gives 1.03", "least_change_taken_as_resolved": "0.65 eV"}}, "failed": {"barrier for electrons": "an error in a change of 1.63 eV, against a bar of 0.50 and 1.60 for predicting no change"}}, "known_limit": "Against 12 measured cases on GaN and SiC, ten of this method's conduction edges were within about 0.8 eV, as often high as low. MgO's was about 3 eV too low, and that of an oxide of Al and Ti 1.5 eV too high. So a change in the barrier for electrons between insulators was no better than predicting none.", "caveats": ["By our own rule, a cell is partly crystallised if its cations' strongest Bragg peak is over half a perfect crystal's. Glassy ones have 0.15 to 0.4 of it, and some lie between.", "The hybrid's gaps of these glasses can miss those of real films by about 2 eV either way. Silica's is 9.9 eV against a measured 8.9 (Afanas'ev and Stesmans, 2000), and MgO's barriers on GaN are 2.3 eV for holes and 0.1 for electrons, against a measured 1.2 and 2.8 (Supardan and colleagues, 2019)."], "against_photoemission": "This very pair wasn't compared. In the check's HfO₂ on 4H-SiC, the insulator's conduction edge over the channel's valence edge is 0.23 eV above one group's measured value, and the barrier for holes is 0.57 eV above one group's measured value. Nitrogen moves the valence edge, and this design may miss by another amount.", "quench_ps": 13.8, "partly_crystallised": false, "strongest_bragg_peak_of_the_cations": 0.3, "barriers_ev": {"electrons": 0.342, "holes": 1.945}, "r2scan_gap_at_one_k_point_ev": 2.953, "largest_force_left_ev_angstrom": 0.113, "structure_from_learned_potential": {"lattice_angstrom": [[9.228, 5.328, 0.0], [-9.228, 5.328, 0.0], [0.0, 0.0, 43.532]], "sites_fractional": [["Si", 0.0002, 0.5027, 0.6295], ["Si", 0.1714, 0.838, 0.63], ["Si", 0.002, 0.004, 0.6285], ["Si", 0.1693, 0.3372, 0.6288], ["Si", 0.3346, 0.6709, 0.629], ["Si", 0.3332, 0.1709, 0.6313], ["Si", 0.5027, 0.5027, 0.63], ["Si", 0.6668, 0.8349, 0.6285], ["Si", 0.4984, 0.0059, 0.6312], ["Si", 0.6668, 0.3359, 0.6316], ["Si", 0.8354, 0.6696, 0.6291], ["Si", 0.8355, 0.1722, 0.6292], ["C", 0.1674, 0.6688, 0.6153], ["C", 0.3334, 0.004, 0.6151], ["C", 0.1666, 0.1693, 0.615], ["C", 0.3362, 0.5038, 0.6155], ["C", 0.5015, 0.8376, 0.6154], ["C", 0.5015, 0.3365, 0.6158], ["C", 0.6688, 0.6695, 0.6151], ["C", 0.8339, 0.0032, 0.6155], ["C", 0.6686, 0.1704, 0.6158], ["C", 0.8338, 0.5028, 0.6155], ["C", 0.0021, 0.8365, 0.6158], ["C", 0.0014, 0.3367, 0.6151], ["Si", 0.1668, 0.6671, 0.5718], ["Si", 0.3335, 0.0009, 0.5721], ["Si", 0.1669, 0.1668, 0.5717], ["Si", 0.334, 0.5005, 0.5718], ["Si", 0.5, 0.8342, 0.5719], ["Si", 0.5003, 0.3336, 0.5724], ["Si", 0.6668, 0.6667, 0.5715], ["Si", 0.8332, 0.0007, 0.5715], ["Si", 0.6666, 0.1673, 0.5722], ["Si", 0.8329, 0.5002, 0.5719], ["Si", 0.0008, 0.8339, 0.5718], ["Si", 0.9998, 0.3339, 0.5716], ["C", 0.1667, 0.5, 0.5573], ["C", 0.3333, 0.8333, 0.5573], ["C", 0.1667, 1.0, 0.5573], ["C", 0.3333, 0.3333, 0.5573], ["C", 0.5, 0.6667, 0.5573], ["C", 0.5, 0.1667, 0.5573], ["C", 0.6667, 0.5, 0.5573], ["C", 0.8333, 0.8333, 0.5573], ["C", 0.6667, 1.0, 0.5573], ["C", 0.8333, 0.3333, 0.5573], ["C", 0.0, 0.6667, 0.5573], ["C", 0.0, 0.1667, 0.5573], ["Si", 0.1667, 0.5, 0.5138], ["Si", 0.3333, 0.8333, 0.5138], ["Si", 0.1667, 1.0, 0.5138], ["Si", 0.3333, 0.3333, 0.5138], ["Si", 0.5, 0.6667, 0.5138], ["Si", 0.5, 0.1667, 0.5138], ["Si", 0.6667, 0.5, 0.5138], ["Si", 0.8333, 0.8333, 0.5138], ["Si", 0.6667, 1.0, 0.5138], ["Si", 0.8333, 0.3333, 0.5138], ["Si", 0.0, 0.6667, 0.5138], ["Si", 0.0, 0.1667, 0.5138], ["C", 0.1667, 0.6667, 0.4993], ["C", 0.3333, 0.0, 0.4993], ["C", 0.1667, 0.1667, 0.4993], ["C", 0.3333, 0.5, 0.4993], ["C", 0.5, 0.8333, 0.4993], ["C", 0.5, 0.3333, 0.4993], ["C", 0.6667, 0.6667, 0.4993], ["C", 0.8333, 0.0, 0.4993], ["C", 0.6667, 0.1667, 0.4993], ["C", 0.8333, 0.5, 0.4993], ["C", 0.0, 0.8333, 0.4993], ["C", 0.0, 0.3333, 0.4993], ["Si", 0.1667, 0.6667, 0.456], ["Si", 0.3333, 0.0, 0.456], ["Si", 0.1667, 0.1667, 0.456], ["Si", 0.3333, 0.5, 0.456], ["Si", 0.5, 0.8333, 0.456], ["Si", 0.5, 0.3333, 0.456], ["Si", 0.6667, 0.6667, 0.456], ["Si", 0.8333, 0.0, 0.456], ["Si", 0.6667, 0.1667, 0.456], ["Si", 0.8333, 0.5, 0.456], ["Si", 0.0, 0.8333, 0.456], ["Si", 0.0, 0.3333, 0.456], ["C", 1.0, 0.5, 0.4417], ["C", 0.1667, 0.8333, 0.4417], ["C", 0.0, 0.0, 0.4417], ["C", 0.1667, 0.3333, 0.4417], ["C", 0.3333, 0.6667, 0.4417], ["C", 0.3333, 0.1667, 0.4417], ["C", 0.5, 0.5, 0.4417], ["C", 0.6667, 0.8333, 0.4417], ["C", 0.5, 1.0, 0.4417], ["C", 0.6667, 0.3333, 0.4417], ["C", 0.8333, 0.6667, 0.4417], ["C", 0.8333, 0.1667, 0.4417], ["Si", 1.0, 0.5, 0.3982], ["Si", 0.1667, 0.8333, 0.3982], ["Si", 0.0, 0.0, 0.3982], ["Si", 0.1667, 0.3333, 0.3982], ["Si", 0.3333, 0.6667, 0.3982], ["Si", 0.3333, 0.1667, 0.3982], ["Si", 0.5, 0.5, 0.3982], ["Si", 0.6667, 0.8333, 0.3982], ["Si", 0.5, 1.0, 0.3982], ["Si", 0.6667, 0.3333, 0.3982], ["Si", 0.8333, 0.6667, 0.3982], ["Si", 0.8333, 0.1667, 0.3982], ["C", 0.1667, 0.6667, 0.3837], ["C", 0.3333, 0.0, 0.3837], ["C", 0.1667, 0.1667, 0.3837], ["C", 0.3333, 0.5, 0.3837], ["C", 0.5, 0.8333, 0.3837], ["C", 0.5, 0.3333, 0.3837], ["C", 0.6667, 0.6667, 0.3837], ["C", 0.8333, 0.0, 0.3837], ["C", 0.6667, 0.1667, 0.3837], ["C", 0.8333, 0.5, 0.3837], ["C", 0.0, 0.8333, 0.3837], ["C", 0.0, 0.3333, 0.3837], ["H", 0.1667, 0.6667, 0.3591], ["H", 0.3333, 0.0, 0.3591], ["H", 0.1667, 0.1667, 0.3591], ["H", 0.3333, 0.5, 0.3591], ["H", 0.5, 0.8333, 0.3591], ["H", 0.5, 0.3333, 0.3591], ["H", 0.6667, 0.6667, 0.3591], ["H", 0.8333, 0.0, 0.3591], ["H", 0.6667, 0.1667, 0.3591], ["H", 0.8333, 0.5, 0.3591], ["H", 0.0, 0.8333, 0.3591], ["H", 0.0, 0.3333, 0.3591], ["Si", 0.0013, 0.5024, 0.0002], ["Si", 0.1692, 0.8333, 0.9992], ["Si", 0.0005, 0.0017, 0.9995], ["Si", 0.1681, 0.3373, 0.0012], ["Si", 0.3363, 0.6681, 0.9995], ["Si", 0.3339, 0.1694, 0.0023], ["Si", 0.502, 0.5026, 0.9988], ["Si", 0.6682, 0.8357, 1.0], ["Si", 0.4994, 0.0028, 0.9994], ["Si", 0.6645, 0.3328, 0.9995], ["Si", 0.8368, 0.6695, 0.9988], ["Si", 0.8392, 0.174, 0.9979], ["C", 0.1685, 0.6679, 0.0142], ["C", 0.3329, 0.0005, 0.0146], ["C", 0.1653, 0.1677, 0.0147], ["C", 0.3365, 0.5024, 0.0143], ["C", 0.502, 0.8366, 0.0139], ["C", 0.5014, 0.3365, 0.0148], ["C", 0.6699, 0.6691, 0.0137], ["C", 0.8349, 0.0037, 0.0132], ["C", 0.6688, 0.1682, 0.0131], ["C", 0.8331, 0.5011, 0.0133], ["C", 0.0025, 0.8353, 0.0133], ["C", 0.0016, 0.3374, 0.0148], ["Si", 0.1671, 0.6668, 0.0577], ["Si", 0.3331, 0.9995, 0.0579], ["Si", 0.1659, 0.1665, 0.0581], ["Si", 0.3341, 0.5006, 0.0577], ["Si", 0.5004, 0.834, 0.0576], ["Si", 0.5006, 0.3344, 0.058], ["Si", 0.6673, 0.6669, 0.0575], ["Si", 0.8335, 0.0009, 0.0573], ["Si", 0.6672, 0.1669, 0.0572], ["Si", 0.8331, 0.5002, 0.0574], ["Si", 0.0003, 0.8337, 0.0574], ["Si", 0.9999, 0.3341, 0.0579], ["C", 0.1667, 0.5, 0.0722], ["C", 0.3333, 0.8333, 0.0722], ["C", 0.1667, 1.0, 0.0722], ["C", 0.3333, 0.3333, 0.0722], ["C", 0.5, 0.6667, 0.0722], ["C", 0.5, 0.1667, 0.0722], ["C", 0.6667, 0.5, 0.0722], ["C", 0.8333, 0.8333, 0.0722], ["C", 0.6667, 1.0, 0.0722], ["C", 0.8333, 0.3333, 0.0722], ["C", 0.0, 0.6667, 0.0722], ["C", 0.0, 0.1667, 0.0722], ["Si", 0.1667, 0.5, 0.1157], ["Si", 0.3333, 0.8333, 0.1157], ["Si", 0.1667, 1.0, 0.1157], ["Si", 0.3333, 0.3333, 0.1157], ["Si", 0.5, 0.6667, 0.1157], ["Si", 0.5, 0.1667, 0.1157], ["Si", 0.6667, 0.5, 0.1157], ["Si", 0.8333, 0.8333, 0.1157], ["Si", 0.6667, 1.0, 0.1157], ["Si", 0.8333, 0.3333, 0.1157], ["Si", 0.0, 0.6667, 0.1157], ["Si", 0.0, 0.1667, 0.1157], ["C", 0.1667, 0.6667, 0.1302], ["C", 0.3333, 0.0, 0.1302], ["C", 0.1667, 0.1667, 0.1302], ["C", 0.3333, 0.5, 0.1302], ["C", 0.5, 0.8333, 0.1302], ["C", 0.5, 0.3333, 0.1302], ["C", 0.6667, 0.6667, 0.1302], ["C", 0.8333, 0.0, 0.1302], ["C", 0.6667, 0.1667, 0.1302], ["C", 0.8333, 0.5, 0.1302], ["C", 0.0, 0.8333, 0.1302], ["C", 0.0, 0.3333, 0.1302], ["Si", 0.1667, 0.6667, 0.1735], ["Si", 0.3333, 0.0, 0.1735], ["Si", 0.1667, 0.1667, 0.1735], ["Si", 0.3333, 0.5, 0.1735], ["Si", 0.5, 0.8333, 0.1735], ["Si", 0.5, 0.3333, 0.1735], ["Si", 0.6667, 0.6667, 0.1735], ["Si", 0.8333, 0.0, 0.1735], ["Si", 0.6667, 0.1667, 0.1735], ["Si", 0.8333, 0.5, 0.1735], ["Si", 0.0, 0.8333, 0.1735], ["Si", 0.0, 0.3333, 0.1735], ["C", 1.0, 0.5, 0.1879], ["C", 0.1667, 0.8333, 0.1879], ["C", 0.0, 0.0, 0.1879], ["C", 0.1667, 0.3333, 0.1879], ["C", 0.3333, 0.6667, 0.1879], ["C", 0.3333, 0.1667, 0.1879], ["C", 0.5, 0.5, 0.1879], ["C", 0.6667, 0.8333, 0.1879], ["C", 0.5, 1.0, 0.1879], ["C", 0.6667, 0.3333, 0.1879], ["C", 0.8333, 0.6667, 0.1879], ["C", 0.8333, 0.1667, 0.1879], ["Si", 1.0, 0.5, 0.2314], ["Si", 0.1667, 0.8333, 0.2314], ["Si", 0.0, 0.0, 0.2314], ["Si", 0.1667, 0.3333, 0.2314], ["Si", 0.3333, 0.6667, 0.2314], ["Si", 0.3333, 0.1667, 0.2314], ["Si", 0.5, 0.5, 0.2314], ["Si", 0.6667, 0.8333, 0.2314], ["Si", 0.5, 1.0, 0.2314], ["Si", 0.6667, 0.3333, 0.2314], ["Si", 0.8333, 0.6667, 0.2314], ["Si", 0.8333, 0.1667, 0.2314], ["C", 0.1667, 0.6667, 0.2458], ["C", 0.3333, 0.0, 0.2458], ["C", 0.1667, 0.1667, 0.2458], ["C", 0.3333, 0.5, 0.2458], ["C", 0.5, 0.8333, 0.2458], ["C", 0.5, 0.3333, 0.2458], ["C", 0.6667, 0.6667, 0.2458], ["C", 0.8333, 0.0, 0.2458], ["C", 0.6667, 0.1667, 0.2458], ["C", 0.8333, 0.5, 0.2458], ["C", 0.0, 0.8333, 0.2458], ["C", 0.0, 0.3333, 0.2458], ["H", 0.1667, 0.6667, 0.2704], ["H", 0.3333, 0.0, 0.2704], ["H", 0.1667, 0.1667, 0.2704], ["H", 0.3333, 0.5, 0.2704], ["H", 0.5, 0.8333, 0.2704], ["H", 0.5, 0.3333, 0.2704], ["H", 0.6667, 0.6667, 0.2704], ["H", 0.8333, 0.0, 0.2704], ["H", 0.6667, 0.1667, 0.2704], ["H", 0.8333, 0.5, 0.2704], ["H", 0.0, 0.8333, 0.2704], ["H", 0.0, 0.3333, 0.2704], ["O", 0.3207, 0.0175, 0.7245], ["Hf", 0.2702, 0.6756, 0.8743], ["Mg", 0.3472, 0.3013, 0.8876], ["O", 0.8511, 0.5218, 0.7208], ["Mg", 0.4994, 0.6655, 0.9367], ["O", 0.8474, 0.6732, 0.9602], ["O", 0.5112, 0.5125, 0.9612], ["Hf", 0.7911, 0.6423, 0.8727], ["O", 0.6717, 0.8326, 0.6676], ["O", 0.9911, 0.4987, 0.6673], ["O", 0.266, 0.9589, 0.7871], ["O", 0.992, 0.824, 0.7235], ["Hf", 0.2187, 0.3657, 0.8203], ["Mg", 0.6625, 0.0122, 0.6901], ["Mg", 0.0113, 0.4686, 0.8082], ["N", 0.9952, 0.2669, 0.8317], ["O", 0.5943, 0.7518, 0.778], ["Hf", 0.1097, 0.7949, 0.8136], ["O", 0.6829, 0.6748, 0.91], ["N", 0.6729, 0.3381, 0.6708], ["O", 0.8438, 0.5286, 0.905], ["O", 0.9987, 0.0016, 0.9607], ["Hf", 0.3368, 0.8628, 0.7007], ["Mg", 0.6679, 0.5033, 0.9367], ["O", 0.1501, 0.4288, 0.7817], ["O", 0.1355, 0.2727, 0.9065], ["O", 0.2706, 0.1072, 0.9086], ["Hf", 0.8888, 0.6568, 0.7592], ["N", 0.4906, 0.0074, 0.6696], ["O", 0.5001, 0.234, 0.8015], ["O", 0.683, 0.1843, 0.7246], ["Hf", 0.0214, 0.3509, 0.9321], ["N", 0.5135, 0.8467, 0.7196], ["O", 0.7415, 0.4557, 0.8491], ["N", 0.5994, 0.0516, 0.7823], ["Mg", 0.0213, 0.6699, 0.6927], ["O", 0.8035, 0.9843, 0.8985], ["O", 0.1487, 0.1536, 0.7944], ["O", 0.5693, 0.0923, 0.9036], ["O", 0.3253, 0.5561, 0.845], ["Hf", 0.8349, 0.3466, 0.6977], ["O", 0.9617, 0.7921, 0.8457], ["N", 0.4556, 0.7753, 0.9016], ["O", 0.0308, 0.6288, 0.7816], ["O", 0.0021, 0.5056, 0.9616], ["O", 0.6332, 0.629, 0.8444], ["Hf", 0.4782, 0.1739, 0.9334], ["Hf", 0.8284, 0.866, 0.9309], ["O", 0.3479, 0.675, 0.9623], ["Hf", 0.0296, 0.6675, 0.929], ["O", 0.6458, 0.3275, 0.9616], ["Hf", 0.6107, 0.9538, 0.88], ["Hf", 0.5248, 0.5187, 0.7563], ["O", 0.8172, 0.3303, 0.7887], ["O", 0.1706, 0.827, 0.6676], ["O", 0.5163, 0.5228, 0.668], ["Mg", 0.4577, 0.0096, 0.8178], ["Mg", 0.3575, 0.8324, 0.9372], ["O", 0.9661, 0.8147, 0.9065], ["Hf", 0.0369, 0.19, 0.6956], ["Hf", 0.6288, 0.2516, 0.7659], ["N", 0.551, 0.3412, 0.9032], ["Hf", 0.4788, 0.6633, 0.6961], ["O", 0.8633, 0.1973, 0.9608], ["Hf", 0.1432, 0.951, 0.8796], ["Hf", 0.7848, 0.1531, 0.8137], ["O", 0.6714, 0.8303, 0.9616], ["Hf", 0.9465, 0.9833, 0.8161], ["Mg", 0.1779, 0.5236, 0.7407], ["O", 0.7014, 0.5296, 0.7794], ["O", 0.1635, 0.3335, 0.9637], ["Mg", 0.6629, 0.4976, 0.6938], ["O", 0.2054, 0.8102, 0.8997], ["O", 0.8771, 0.2805, 0.8971], ["O", 0.3474, 0.3029, 0.8437], ["O", 0.534, 0.3531, 0.7342], ["O", 0.8396, 0.6787, 0.6681], ["O", 0.9884, 0.0031, 0.6676], ["Hf", 0.6594, 0.939, 0.7551], ["O", 0.7401, 0.9319, 0.8335], ["O", 0.865, 0.0622, 0.7806], ["Mg", 0.3023, 0.1387, 0.8166], ["O", 0.1261, 0.5513, 0.9088], ["O", 0.3682, 0.5273, 0.7303], ["O", 0.3322, 0.1736, 0.9647], ["O", 0.1246, 0.6429, 0.8384], ["Mg", 0.4742, 0.1821, 0.6943], ["Mg", 0.1736, 0.1733, 0.942], ["N", 0.9774, 0.8521, 0.7846], ["O", 0.1652, 0.3335, 0.6663], ["O", 0.4336, 0.4892, 0.7976], ["O", 0.8238, 0.9997, 0.7173], ["O", 0.0591, 0.0601, 0.8565], ["O", 0.2691, 0.9677, 0.8434], ["O", 0.8465, 0.1777, 0.6688], ["O", 0.6714, 0.6654, 0.7207], ["O", 0.1258, 0.1471, 0.7318], ["O", 0.328, 0.1784, 0.6677], ["Hf", 0.8432, 0.8407, 0.6965], ["O", 0.4827, 0.0069, 0.9618], ["Mg", 0.0444, 0.2281, 0.7632], ["Mg", 0.5665, 0.4256, 0.8238], ["Hf", 0.5279, 0.7072, 0.8225], ["O", 0.1752, 0.6823, 0.7204], ["O", 0.3419, 0.6779, 0.6672], ["O", 0.4572, 0.8413, 0.8415], ["Mg", 0.9743, 0.1759, 0.876], ["Hf", 0.1574, 0.9942, 0.7518], ["Hf", 0.7112, 0.3101, 0.8825], ["O", 0.17, 0.8174, 0.9611], ["O", 0.0088, 0.326, 0.7232], ["O", 0.6519, 0.1394, 0.8485]]}, "structure_after_r2scan": {"lattice_angstrom": [[9.228, 5.328, 0.0], [-9.228, 5.328, 0.0], [0.0, 0.0, 43.532]], "sites_fractional": [["Si", 0.9987, 0.4997, 0.6295], ["Si", 0.1695, 0.8348, 0.6301], ["Si", 0.0001, 0.0006, 0.6287], ["Si", 0.1674, 0.3342, 0.6289], ["Si", 0.3327, 0.6678, 0.6291], ["Si", 0.331, 0.1677, 0.6312], ["Si", 0.5009, 0.4996, 0.6298], ["Si", 0.6649, 0.8316, 0.6287], ["Si", 0.4965, 0.0023, 0.6314], ["Si", 0.6652, 0.3325, 0.6315], ["Si", 0.8337, 0.6666, 0.6291], ["Si", 0.8339, 0.1689, 0.6292], ["C", 0.166, 0.6662, 0.6154], ["C", 0.3317, 0.0013, 0.6153], ["C", 0.1648, 0.1666, 0.6151], ["C", 0.3344, 0.5011, 0.6156], ["C", 0.4999, 0.8346, 0.6156], ["C", 0.4997, 0.3336, 0.6158], ["C", 0.6674, 0.6669, 0.6151], ["C", 0.8323, 0.0002, 0.6156], ["C", 0.6669, 0.1672, 0.6159], ["C", 0.8325, 0.5003, 0.6155], ["C", 0.0008, 0.834, 0.6159], ["C", 0.0001, 0.3342, 0.6151], ["Si", 0.1666, 0.6666, 0.5718], ["Si", 0.3331, 0.0003, 0.5722], ["Si", 0.1665, 0.1663, 0.5718], ["Si", 0.3336, 0.5, 0.5719], ["Si", 0.4999, 0.8338, 0.572], ["Si", 0.5001, 0.3331, 0.5723], ["Si", 0.6666, 0.6662, 0.5716], ["Si", 0.8328, 0.0002, 0.5717], ["Si", 0.6664, 0.1667, 0.5723], ["Si", 0.8327, 0.4997, 0.572], ["Si", 0.0006, 0.8336, 0.5719], ["Si", 0.9996, 0.3334, 0.5717], ["C", 0.1667, 0.5, 0.5573], ["C", 0.3333, 0.8333, 0.5573], ["C", 0.1667, 1.0, 0.5573], ["C", 0.3333, 0.3333, 0.5573], ["C", 0.5, 0.6667, 0.5573], ["C", 0.5, 0.1667, 0.5573], ["C", 0.6667, 0.5, 0.5573], ["C", 0.8333, 0.8333, 0.5573], ["C", 0.6667, 1.0, 0.5573], ["C", 0.8333, 0.3333, 0.5573], ["C", 0.0, 0.6667, 0.5573], ["C", 0.0, 0.1667, 0.5573], ["Si", 0.1667, 0.5, 0.5138], ["Si", 0.3333, 0.8333, 0.5138], ["Si", 0.1667, 1.0, 0.5138], ["Si", 0.3333, 0.3333, 0.5138], ["Si", 0.5, 0.6667, 0.5138], ["Si", 0.5, 0.1667, 0.5138], ["Si", 0.6667, 0.5, 0.5138], ["Si", 0.8333, 0.8333, 0.5138], ["Si", 0.6667, 1.0, 0.5138], ["Si", 0.8333, 0.3333, 0.5138], ["Si", 0.0, 0.6667, 0.5138], ["Si", 0.0, 0.1667, 0.5138], ["C", 0.1667, 0.6667, 0.4993], ["C", 0.3333, 0.0, 0.4993], ["C", 0.1667, 0.1667, 0.4993], ["C", 0.3333, 0.5, 0.4993], ["C", 0.5, 0.8333, 0.4993], ["C", 0.5, 0.3333, 0.4993], ["C", 0.6667, 0.6667, 0.4993], ["C", 0.8333, 0.0, 0.4993], ["C", 0.6667, 0.1667, 0.4993], ["C", 0.8333, 0.5, 0.4993], ["C", 0.0, 0.8333, 0.4993], ["C", 0.0, 0.3333, 0.4993], ["Si", 0.1667, 0.6667, 0.456], ["Si", 0.3333, 0.0, 0.456], ["Si", 0.1667, 0.1667, 0.456], ["Si", 0.3333, 0.5, 0.456], ["Si", 0.5, 0.8333, 0.456], ["Si", 0.5, 0.3333, 0.456], ["Si", 0.6667, 0.6667, 0.456], ["Si", 0.8333, 0.0, 0.456], ["Si", 0.6667, 0.1667, 0.456], ["Si", 0.8333, 0.5, 0.456], ["Si", 0.0, 0.8333, 0.456], ["Si", 0.0, 0.3333, 0.456], ["C", 1.0, 0.5, 0.4417], ["C", 0.1667, 0.8333, 0.4417], ["C", 0.0, 0.0, 0.4417], ["C", 0.1667, 0.3333, 0.4417], ["C", 0.3333, 0.6667, 0.4417], ["C", 0.3333, 0.1667, 0.4417], ["C", 0.5, 0.5, 0.4417], ["C", 0.6667, 0.8333, 0.4417], ["C", 0.5, 1.0, 0.4417], ["C", 0.6667, 0.3333, 0.4417], ["C", 0.8333, 0.6667, 0.4417], ["C", 0.8333, 0.1667, 0.4417], ["Si", 1.0, 0.5, 0.3982], ["Si", 0.1667, 0.8333, 0.3982], ["Si", 0.0, 0.0, 0.3982], ["Si", 0.1667, 0.3333, 0.3982], ["Si", 0.3333, 0.6667, 0.3982], ["Si", 0.3333, 0.1667, 0.3982], ["Si", 0.5, 0.5, 0.3982], ["Si", 0.6667, 0.8333, 0.3982], ["Si", 0.5, 1.0, 0.3982], ["Si", 0.6667, 0.3333, 0.3982], ["Si", 0.8333, 0.6667, 0.3982], ["Si", 0.8333, 0.1667, 0.3982], ["C", 0.1667, 0.6667, 0.3837], ["C", 0.3333, 0.0, 0.3837], ["C", 0.1667, 0.1667, 0.3837], ["C", 0.3333, 0.5, 0.3837], ["C", 0.5, 0.8333, 0.3837], ["C", 0.5, 0.3333, 0.3837], ["C", 0.6667, 0.6667, 0.3837], ["C", 0.8333, 0.0, 0.3837], ["C", 0.6667, 0.1667, 0.3837], ["C", 0.8333, 0.5, 0.3837], ["C", 0.0, 0.8333, 0.3837], ["C", 0.0, 0.3333, 0.3837], ["H", 0.1667, 0.6667, 0.3591], ["H", 0.3333, 0.0, 0.3591], ["H", 0.1667, 0.1667, 0.3591], ["H", 0.3333, 0.5, 0.3591], ["H", 0.5, 0.8333, 0.3591], ["H", 0.5, 0.3333, 0.3591], ["H", 0.6667, 0.6667, 0.3591], ["H", 0.8333, 0.0, 0.3591], ["H", 0.6667, 0.1667, 0.3591], ["H", 0.8333, 0.5, 0.3591], ["H", 0.0, 0.8333, 0.3591], ["H", 0.0, 0.3333, 0.3591], ["Si", 0.9997, 0.4988, 0.0002], ["Si", 0.1672, 0.8298, 0.9992], ["Si", 0.9985, 0.9983, 0.9995], ["Si", 0.1666, 0.3341, 0.001], ["Si", 0.3346, 0.6648, 0.9996], ["Si", 0.3323, 0.1663, 0.0021], ["Si", 0.5002, 0.499, 0.999], ["Si", 0.6663, 0.8322, 0.0], ["Si", 0.4977, 0.9994, 0.9995], ["Si", 0.6624, 0.3291, 0.9996], ["Si", 0.8349, 0.6661, 0.9989], ["Si", 0.8371, 0.1703, 0.9981], ["C", 0.167, 0.6649, 0.0142], ["C", 0.3313, 0.9978, 0.0145], ["C", 0.164, 0.1649, 0.0146], ["C", 0.3347, 0.4993, 0.0143], ["C", 0.5005, 0.8338, 0.0139], ["C", 0.4997, 0.3333, 0.0149], ["C", 0.6682, 0.6662, 0.0138], ["C", 0.8332, 0.0005, 0.0133], ["C", 0.6671, 0.1652, 0.0132], ["C", 0.8315, 0.498, 0.0133], ["C", 0.0009, 0.8325, 0.0133], ["C", 0.0003, 0.3344, 0.0148], ["Si", 0.1668, 0.6662, 0.0576], ["Si", 0.3327, 0.999, 0.0578], ["Si", 0.1657, 0.166, 0.058], ["Si", 0.3337, 0.5, 0.0577], ["Si", 0.5002, 0.8336, 0.0575], ["Si", 0.5002, 0.3338, 0.0579], ["Si", 0.667, 0.6663, 0.0574], ["Si", 0.8332, 0.0003, 0.0573], ["Si", 0.6669, 0.1662, 0.0572], ["Si", 0.8326, 0.4995, 0.0574], ["Si", 0.0001, 0.8331, 0.0574], ["Si", 0.9999, 0.3336, 0.0579], ["C", 0.1667, 0.5, 0.0722], ["C", 0.3333, 0.8333, 0.0722], ["C", 0.1667, 1.0, 0.0722], ["C", 0.3333, 0.3333, 0.0722], ["C", 0.5, 0.6667, 0.0722], ["C", 0.5, 0.1667, 0.0722], ["C", 0.6667, 0.5, 0.0722], ["C", 0.8333, 0.8333, 0.0722], ["C", 0.6667, 1.0, 0.0722], ["C", 0.8333, 0.3333, 0.0722], ["C", 0.0, 0.6667, 0.0722], ["C", 0.0, 0.1667, 0.0722], ["Si", 0.1667, 0.5, 0.1157], ["Si", 0.3333, 0.8333, 0.1157], ["Si", 0.1667, 1.0, 0.1157], ["Si", 0.3333, 0.3333, 0.1157], ["Si", 0.5, 0.6667, 0.1157], ["Si", 0.5, 0.1667, 0.1157], ["Si", 0.6667, 0.5, 0.1157], ["Si", 0.8333, 0.8333, 0.1157], ["Si", 0.6667, 1.0, 0.1157], ["Si", 0.8333, 0.3333, 0.1157], ["Si", 0.0, 0.6667, 0.1157], ["Si", 0.0, 0.1667, 0.1157], ["C", 0.1667, 0.6667, 0.1302], ["C", 0.3333, 0.0, 0.1302], ["C", 0.1667, 0.1667, 0.1302], ["C", 0.3333, 0.5, 0.1302], ["C", 0.5, 0.8333, 0.1302], ["C", 0.5, 0.3333, 0.1302], ["C", 0.6667, 0.6667, 0.1302], ["C", 0.8333, 0.0, 0.1302], ["C", 0.6667, 0.1667, 0.1302], ["C", 0.8333, 0.5, 0.1302], ["C", 0.0, 0.8333, 0.1302], ["C", 0.0, 0.3333, 0.1302], ["Si", 0.1667, 0.6667, 0.1735], ["Si", 0.3333, 0.0, 0.1735], ["Si", 0.1667, 0.1667, 0.1735], ["Si", 0.3333, 0.5, 0.1735], ["Si", 0.5, 0.8333, 0.1735], ["Si", 0.5, 0.3333, 0.1735], ["Si", 0.6667, 0.6667, 0.1735], ["Si", 0.8333, 0.0, 0.1735], ["Si", 0.6667, 0.1667, 0.1735], ["Si", 0.8333, 0.5, 0.1735], ["Si", 0.0, 0.8333, 0.1735], ["Si", 0.0, 0.3333, 0.1735], ["C", 1.0, 0.5, 0.1879], ["C", 0.1667, 0.8333, 0.1879], ["C", 0.0, 0.0, 0.1879], ["C", 0.1667, 0.3333, 0.1879], ["C", 0.3333, 0.6667, 0.1879], ["C", 0.3333, 0.1667, 0.1879], ["C", 0.5, 0.5, 0.1879], ["C", 0.6667, 0.8333, 0.1879], ["C", 0.5, 1.0, 0.1879], ["C", 0.6667, 0.3333, 0.1879], ["C", 0.8333, 0.6667, 0.1879], ["C", 0.8333, 0.1667, 0.1879], ["Si", 1.0, 0.5, 0.2314], ["Si", 0.1667, 0.8333, 0.2314], ["Si", 0.0, 0.0, 0.2314], ["Si", 0.1667, 0.3333, 0.2314], ["Si", 0.3333, 0.6667, 0.2314], ["Si", 0.3333, 0.1667, 0.2314], ["Si", 0.5, 0.5, 0.2314], ["Si", 0.6667, 0.8333, 0.2314], ["Si", 0.5, 1.0, 0.2314], ["Si", 0.6667, 0.3333, 0.2314], ["Si", 0.8333, 0.6667, 0.2314], ["Si", 0.8333, 0.1667, 0.2314], ["C", 0.1667, 0.6667, 0.2458], ["C", 0.3333, 0.0, 0.2458], ["C", 0.1667, 0.1667, 0.2458], ["C", 0.3333, 0.5, 0.2458], ["C", 0.5, 0.8333, 0.2458], ["C", 0.5, 0.3333, 0.2458], ["C", 0.6667, 0.6667, 0.2458], ["C", 0.8333, 0.0, 0.2458], ["C", 0.6667, 0.1667, 0.2458], ["C", 0.8333, 0.5, 0.2458], ["C", 0.0, 0.8333, 0.2458], ["C", 0.0, 0.3333, 0.2458], ["H", 0.1667, 0.6667, 0.2704], ["H", 0.3333, 0.0, 0.2704], ["H", 0.1667, 0.1667, 0.2704], ["H", 0.3333, 0.5, 0.2704], ["H", 0.5, 0.8333, 0.2704], ["H", 0.5, 0.3333, 0.2704], ["H", 0.6667, 0.6667, 0.2704], ["H", 0.8333, 0.0, 0.2704], ["H", 0.6667, 0.1667, 0.2704], ["H", 0.8333, 0.5, 0.2704], ["H", 0.0, 0.8333, 0.2704], ["H", 0.0, 0.3333, 0.2704], ["O", 0.3175, 0.0098, 0.7248], ["Hf", 0.266, 0.664, 0.8744], ["Mg", 0.3448, 0.2936, 0.8873], ["O", 0.8466, 0.5138, 0.7208], ["Mg", 0.4966, 0.6576, 0.9371], ["O", 0.8442, 0.6681, 0.9603], ["O", 0.5088, 0.5058, 0.9615], ["Hf", 0.7864, 0.631, 0.873], ["O", 0.6683, 0.8267, 0.6678], ["O", 0.9881, 0.4934, 0.6673], ["O", 0.2607, 0.9462, 0.787], ["O", 0.9873, 0.8157, 0.7238], ["Hf", 0.2124, 0.3514, 0.8204], ["Mg", 0.6599, 0.0068, 0.6905], ["Mg", 0.0066, 0.4561, 0.8084], ["N", 0.9891, 0.2561, 0.832], ["O", 0.5879, 0.74, 0.7783], ["Hf", 0.1051, 0.7827, 0.8135], ["O", 0.6793, 0.6649, 0.9103], ["N", 0.6701, 0.3321, 0.6708], ["O", 0.8412, 0.5195, 0.9052], ["O", 0.9952, 0.9957, 0.9608], ["Hf", 0.3328, 0.8556, 0.7006], ["Mg", 0.6648, 0.4955, 0.937], ["O", 0.1454, 0.4173, 0.7818], ["O", 0.1316, 0.2646, 0.9063], ["O", 0.267, 0.0992, 0.9082], ["Hf", 0.8824, 0.6462, 0.7594], ["N", 0.488, 0.0018, 0.67], ["O", 0.4959, 0.2233, 0.8009], ["O", 0.6802, 0.1765, 0.7242], ["Hf", 0.017, 0.3424, 0.9323], ["N", 0.5084, 0.8367, 0.7196], ["O", 0.7363, 0.4442, 0.8491], ["N", 0.5941, 0.0399, 0.782], ["Mg", 0.0172, 0.6642, 0.6929], ["O", 0.7982, 0.9733, 0.899], ["O", 0.1442, 0.1423, 0.7945], ["O", 0.5642, 0.0824, 0.9038], ["O", 0.3197, 0.5403, 0.846], ["Hf", 0.8318, 0.3404, 0.6972], ["O", 0.9588, 0.7779, 0.8463], ["N", 0.4533, 0.7656, 0.9016], ["O", 0.0216, 0.6151, 0.782], ["O", 0.9995, 0.4993, 0.9617], ["O", 0.6296, 0.6186, 0.8444], ["Hf", 0.4748, 0.1664, 0.9338], ["Hf", 0.825, 0.8563, 0.9314], ["O", 0.3458, 0.6698, 0.9624], ["Hf", 0.027, 0.6603, 0.9292], ["O", 0.6426, 0.3209, 0.9618], ["Hf", 0.6073, 0.944, 0.8801], ["Hf", 0.5181, 0.5087, 0.756], ["O", 0.8114, 0.3185, 0.7889], ["O", 0.1671, 0.8212, 0.6677], ["O", 0.5138, 0.5172, 0.6678], ["Mg", 0.4523, 0.9964, 0.8176], ["Mg", 0.356, 0.8259, 0.9371], ["O", 0.9635, 0.8067, 0.9067], ["Hf", 0.0358, 0.1842, 0.6955], ["Hf", 0.6248, 0.241, 0.7655], ["N", 0.5484, 0.3332, 0.9033], ["Hf", 0.4734, 0.654, 0.6959], ["O", 0.8598, 0.1911, 0.9611], ["Hf", 0.1405, 0.9415, 0.8796], ["Hf", 0.779, 0.1417, 0.8136], ["O", 0.6688, 0.8244, 0.9618], ["Hf", 0.9407, 0.9715, 0.8162], ["Mg", 0.1723, 0.5135, 0.7406], ["O", 0.6951, 0.519, 0.7796], ["O", 0.1609, 0.3275, 0.9635], ["Mg", 0.6588, 0.4906, 0.6938], ["O", 0.2024, 0.8005, 0.8996], ["O", 0.8716, 0.2697, 0.8973], ["O", 0.3427, 0.2895, 0.8435], ["O", 0.5289, 0.3443, 0.734], ["O", 0.8366, 0.6735, 0.668], ["O", 0.9847, 0.9967, 0.6678], ["Hf", 0.6544, 0.9267, 0.755], ["O", 0.7349, 0.9217, 0.8339], ["O", 0.8603, 0.0507, 0.781], ["Mg", 0.299, 0.1268, 0.8162], ["O", 0.1223, 0.5423, 0.9089], ["O", 0.3626, 0.5171, 0.73], ["O", 0.3291, 0.1682, 0.9646], ["O", 0.1232, 0.6314, 0.838], ["Mg", 0.4704, 0.1752, 0.6939], ["Mg", 0.17, 0.1658, 0.9417], ["N", 0.9727, 0.8409, 0.785], ["O", 0.1623, 0.3294, 0.6665], ["O", 0.4276, 0.4774, 0.7977], ["O", 0.8204, 0.9922, 0.7176], ["O", 0.0525, 0.0475, 0.8566], ["O", 0.2651, 0.9574, 0.8434], ["O", 0.8444, 0.1727, 0.6687], ["O", 0.6662, 0.6576, 0.7207], ["O", 0.1222, 0.1385, 0.7319], ["O", 0.3243, 0.1734, 0.6677], ["Hf", 0.8385, 0.833, 0.6966], ["O", 0.4809, 0.0012, 0.9619], ["Mg", 0.0383, 0.2174, 0.7629], ["Mg", 0.5647, 0.416, 0.8227], ["Hf", 0.5204, 0.6921, 0.8228], ["O", 0.1709, 0.6748, 0.7206], ["O", 0.3384, 0.6725, 0.6674], ["O", 0.4506, 0.8274, 0.8417], ["Mg", 0.9691, 0.165, 0.8762], ["Hf", 0.1525, 0.9845, 0.7517], ["Hf", 0.7067, 0.2993, 0.8825], ["O", 0.1666, 0.8115, 0.9611], ["O", 0.0047, 0.318, 0.7232], ["O", 0.6446, 0.1275, 0.8483]]}, "definitions": "The barrier for holes is the channel's valence edge less the insulator's, and that for electrons is the insulator's conduction edge less the channel's. By our own rule, the glass's valence edge passes over one filled level for every 20 anions, which in oxides usually puts it 0.2 to 0.7 eV under the highest, and with nitrogen can put it further. Its conduction edge passes over up to as many empty levels that are spread over fewer than ten atoms.", "run_times": ["r²SCAN and HSE06 on the channel's crystal (8 atoms): 8 s on 16 vCPUs (Intel Xeon).", "melt, quench and vibrations of the glass with PET-MAD, 6 runs (109 atoms): 982 to 1,093 s each on 4 vCPUs (Intel Xeon).", "r²SCAN relaxation of the glass in the DFT code, 6 runs (109 atoms): 286 to 895 s each on 16 vCPUs (Intel Xeon).", "levels of the glass in the DFT code, once with HSE06 and twice with dielectric-dependent PBE0, 6 runs (109 atoms): 573 to 1,257 s each on 16 vCPUs (Intel Xeon).", "melt and quench of the insulator on the channel with PET-MAD, 10 runs (280 atoms): 1,103 to 1,906 s each on 16 vCPUs (AMD EPYC, Intel Xeon).", "r²SCAN relaxation of the stack in the DFT code, 10 runs (376 atoms): 201 to 757 s each on 16 vCPUs (Intel Xeon)."]}